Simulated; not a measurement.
{"material": "amorphous Sr₀.₈Mg₀.₂O₁ on 4H-SiC", "family": "amorphous insulators on GaN and silicon carbide", "design": {"channel": "4H-SiC", "host": "Sr", "guest": "Mg", "share": 0.2, "nitrogen": 0}, "what": "one cell of amorphous Sr₀.₈Mg₀.₂O₁", "formula": "Mg11Sr44O55", "method": "Quenched from the melt with the learned potential PET-MAD, which also gave the vibrations, and relaxed with its cell in r²SCAN (our DFT code). The gap with vibrations is from one snapshot, so its difference from the gap at rest is noisy. A gap is at Γ. It passes over one filled level for every 20 anions, and up to as many empty ones that are spread over fewer than ten atoms. Our DFT code is version 0.2.0, and VASP is version 6.6.1, in our patched build r10. PET-MAD gives forces in two ways, as the gradient of its energy and by a quicker direct prediction, which needn't agree with it. This cell was quenched with the gradient, and the glasses in the method's own check against measurements with the direct forces. The optical permittivity is from r²SCAN in VASP.", "check_against_measurements": {"summary": "Barriers for holes were compared with 18 photoemission values from three groups, mostly of simple oxides on GaN. A change of insulator within one group's values was 0.63 eV off, against 1.03 eV for predicting no change, but among the metal oxides alone it was hardly better than predicting no change. Barriers for electrons failed the same check (1.6 eV off, no better than no change), and oxynitrides, the interface's own dipole and the other properties are unchecked.", "properties": {"barrier for holes": {"bar": "missed, with an error in a change of 0.63 eV, where 0.5 was allowed and predicting no change gives 1.03", "least_change_taken_as_resolved": "0.65 eV"}}, "failed": {"barrier for electrons": "an error in a change of 1.63 eV, against a bar of 0.50 and 1.60 for predicting no change"}}, "known_limit": "Against 12 measured cases on GaN and SiC, ten of this method's conduction edges were within about 0.8 eV, as often high as low. MgO's was about 3 eV too low, and that of an oxide of Al and Ti 1.5 eV too high. So a change in the barrier for electrons between insulators was no better than predicting none.", "caveats": ["By our own rule, a cell is partly crystallised if its cations' strongest Bragg peak is over half a perfect crystal's. Glassy ones have 0.15 to 0.4 of it, and some lie between.", "The hybrid's gaps of these glasses can miss those of real films by about 2 eV either way. Silica's is 9.9 eV against a measured 8.9 (Afanas'ev and Stesmans, 2000), and MgO's barriers on GaN are 2.3 eV for holes and 0.1 for electrons, against a measured 1.2 and 2.8 (Supardan and colleagues, 2019)."], "quench_ps": 13.8, "partly_crystallised": false, "density_g_cm3": 4.068, "optical_permittivity_zz": 3.262, "gap_ev": {"r2scan": 2.652, "hse06": 3.566, "dielectric_dependent_pbe0": 4.765, "dielectric_dependent_pbe0_with_vibrations": 4.619}, "cations": {"Mg": {"anions_around": 3.909, "median_bond_angstrom": 1.977}, "Sr": {"anions_around": 5.045, "median_bond_angstrom": 2.503}}, "largest_force_left_ev_angstrom": 0.051, "structure_from_learned_potential": {"lattice_angstrom": [[12.677, 0.0, 0.0], [0.0, 12.677, 0.0], [0.0, 0.0, 12.677]], "sites_fractional": [["O", 0.5351, 0.183, 0.503], ["Mg", 0.7629, 0.7728, 0.83], ["O", 0.7752, 0.625, 0.8657], ["O", 0.8089, 0.8676, 0.2732], ["Mg", 0.0126, 0.3188, 0.8418], ["O", 0.846, 0.3728, 0.3955], ["Mg", 0.6663, 0.7499, 0.5983], ["O", 0.882, 0.3964, 0.8447], ["O", 0.5863, 0.296, 0.2882], ["Sr", 0.0015, 0.3336, 0.0635], ["O", 0.1479, 0.4985, 0.2598], ["Sr", 0.7639, 0.781, 0.1097], ["O", 0.3816, 0.2686, 0.7299], ["Sr", 0.8689, 0.0478, 0.972], ["O", 0.3093, 0.7377, 0.0277], ["O", 0.8818, 0.81, 0.7405], ["O", 0.8092, 0.0641, 0.4505], ["Sr", 0.9944, 0.8095, 0.8834], ["Mg", 0.8869, 0.7894, 0.3822], ["O", 0.3777, 0.5024, 0.9071], ["Sr", 0.5603, 0.2066, 0.6837], ["Mg", 0.3758, 0.1064, 0.0189], ["Sr", 0.7427, 0.4956, 0.7126], ["Sr", 0.7333, 0.4814, 0.9715], ["Sr", 0.2891, 0.4792, 0.4704], ["Sr", 0.2085, 0.6, 0.926], ["O", 0.0497, 0.178, 0.4469], ["O", 0.8793, 0.4681, 0.1033], ["Mg", 0.9476, 0.0872, 0.508], ["Sr", 0.0934, 0.0922, 0.7832], ["O", 0.584, 0.7479, 0.0815], ["O", 0.2911, 0.5008, 0.6596], ["Sr", 0.4105, 0.0592, 0.4394], ["O", 0.2929, 0.9859, 0.0837], ["O", 0.2802, 0.6717, 0.4886], ["Sr", 0.2742, 0.6811, 0.6749], ["Sr", 0.8894, 0.0369, 0.264], ["Sr", 0.4505, 0.4451, 0.74], ["O", 0.9231, 0.6452, 0.3397], ["Sr", 0.9497, 0.7146, 0.6098], ["O", 0.9123, 0.5277, 0.6165], ["Sr", 0.1426, 0.9336, 0.5703], ["Sr", 0.1066, 0.4767, 0.6808], ["O", 0.2372, 0.9563, 0.4104], ["O", 0.4623, 0.4348, 0.4264], ["Sr", 0.2655, 0.3115, 0.8829], ["O", 0.3432, 0.2537, 0.0535], ["Sr", 0.7128, 0.2353, 0.4513], ["Sr", 0.4787, 0.394, 0.0275], ["O", 0.6162, 0.3839, 0.8419], ["O", 0.7864, 0.1121, 0.1288], ["O", 0.5147, 0.0418, 0.037], ["O", 0.0049, 0.1932, 0.9322], ["Sr", 0.2878, 0.9091, 0.9042], ["Sr", 0.762, 0.2584, 0.8179], ["O", 0.4896, 0.0469, 0.7593], ["Sr", 0.9575, 0.5651, 0.8822], ["O", 0.069, 0.9757, 0.223], ["O", 0.2758, 0.1101, 0.8887], ["Sr", 0.2769, 0.3341, 0.2135], ["O", 0.1159, 0.4097, 0.5037], ["O", 0.0502, 0.6829, 0.0175], ["Sr", 0.033, 0.3535, 0.344], ["Sr", 0.1716, 0.1128, 0.3163], ["Sr", 0.7908, 0.5605, 0.4477], ["O", 0.7576, 0.075, 0.8212], ["Sr", 0.2052, 0.2381, 0.5697], ["Sr", 0.6164, 0.9774, 0.8911], ["Sr", 0.1407, 0.0982, 0.053], ["O", 0.0838, 0.282, 0.7141], ["O", 0.989, 0.0224, 0.6361], ["O", 0.1028, 0.2427, 0.1912], ["Sr", 0.1537, 0.8393, 0.1038], ["O", 0.0947, 0.9523, 0.9304], ["O", 0.101, 0.6639, 0.7622], ["Mg", 0.471, 0.2842, 0.4065], ["Sr", 0.928, 0.3411, 0.5764], ["Sr", 0.8082, 0.9636, 0.6701], ["Sr", 0.6692, 0.9106, 0.3991], ["O", 0.4541, 0.7011, 0.2702], ["O", 0.6125, 0.4985, 0.1093], ["O", 0.2513, 0.0618, 0.6524], ["Sr", 0.521, 0.6179, 0.45], ["O", 0.6528, 0.8331, 0.7361], ["O", 0.3813, 0.777, 0.7963], ["O", 0.1876, 0.757, 0.2712], ["O", 0.7884, 0.7799, 0.5058], ["O", 0.3243, 0.2252, 0.3839], ["Sr", 0.4811, 0.8807, 0.6788], ["Mg", 0.525, 0.4432, 0.2814], ["Mg", 0.5686, 0.6302, 0.1887], ["Sr", 0.3601, 0.8061, 0.3891], ["O", 0.647, 0.598, 0.5906], ["O", 0.8038, 0.8658, 0.9527], ["O", 0.5385, 0.8118, 0.5126], ["O", 0.7479, 0.2924, 0.6336], ["O", 0.5191, 0.9858, 0.301], ["O", 0.6394, 0.5551, 0.3149], ["Sr", 0.9997, 0.5929, 0.1748], ["Mg", 0.3528, 0.1172, 0.7546], ["O", 0.0296, 0.8244, 0.4493], ["Sr", 0.3025, 0.6202, 0.1907], ["Mg", 0.1206, 0.8792, 0.3346], ["Sr", 0.1072, 0.6408, 0.3987], ["Sr", 0.4688, 0.6787, 0.9378], ["Sr", 0.4541, 0.8836, 0.1466], ["Sr", 0.7464, 0.4139, 0.2307], ["Sr", 0.6026, 0.123, 0.1839], ["O", 0.1045, 0.4268, 0.9127], ["O", 0.4045, 0.4647, 0.1885]]}, "structure_after_r2scan": {"lattice_angstrom": [[12.546, 0.453, -0.19], [0.453, 12.718, -0.03], [-0.19, -0.03, 12.818]], "sites_fractional": [["O", 0.5441, 0.1647, 0.5009], ["Mg", 0.7618, 0.7796, 0.8181], ["O", 0.7737, 0.6339, 0.8532], ["O", 0.8077, 0.8751, 0.2771], ["Mg", 0.0128, 0.3194, 0.8393], ["O", 0.8488, 0.3769, 0.4012], ["Mg", 0.6635, 0.7685, 0.5833], ["O", 0.8841, 0.4049, 0.8775], ["O", 0.5895, 0.2851, 0.2895], ["Sr", 0.009, 0.3566, 0.0508], ["O", 0.1494, 0.5049, 0.2665], ["Sr", 0.7171, 0.8689, 0.1076], ["O", 0.3912, 0.2595, 0.7523], ["Sr", 0.8561, 0.0558, 0.9545], ["O", 0.3093, 0.7354, 0.0288], ["O", 0.8893, 0.8077, 0.7395], ["O", 0.8084, 0.0779, 0.4406], ["Sr", 0.9848, 0.8094, 0.8953], ["Mg", 0.8876, 0.7981, 0.3893], ["O", 0.3749, 0.4896, 0.9153], ["Sr", 0.5674, 0.1796, 0.6842], ["Mg", 0.3735, 0.0867, 0.0232], ["Sr", 0.7309, 0.51, 0.7126], ["Sr", 0.7442, 0.5116, 0.9852], ["Sr", 0.2929, 0.464, 0.4691], ["Sr", 0.2063, 0.5983, 0.9249], ["O", 0.0502, 0.1757, 0.4388], ["O", 0.885, 0.4674, 0.1338], ["Mg", 0.9477, 0.0929, 0.5002], ["Sr", 0.0884, 0.0916, 0.7821], ["O", 0.5891, 0.737, 0.0859], ["O", 0.3063, 0.4936, 0.6526], ["Sr", 0.4182, 0.0452, 0.4363], ["O", 0.2836, 0.9812, 0.0882], ["O", 0.2989, 0.663, 0.4861], ["Sr", 0.2829, 0.6721, 0.672], ["Sr", 0.8787, 0.0409, 0.2589], ["Sr", 0.4547, 0.4299, 0.7547], ["O", 0.9298, 0.6488, 0.3631], ["Sr", 0.9544, 0.7085, 0.6078], ["O", 0.918, 0.527, 0.6492], ["Sr", 0.1434, 0.9318, 0.5714], ["Sr", 0.1279, 0.463, 0.6863], ["O", 0.2356, 0.9584, 0.4121], ["O", 0.4711, 0.4222, 0.4295], ["Sr", 0.2829, 0.3054, 0.9044], ["O", 0.3881, 0.2326, 0.0678], ["Sr", 0.7101, 0.2509, 0.4583], ["Sr", 0.4961, 0.3892, 0.0333], ["O", 0.6244, 0.4117, 0.861], ["O", 0.7579, 0.0704, 0.112], ["O", 0.5103, 0.0007, 0.0315], ["O", 0.9934, 0.1954, 0.928], ["Sr", 0.2862, 0.9005, 0.9073], ["Sr", 0.7637, 0.2792, 0.8199], ["O", 0.4823, 0.0366, 0.7521], ["Sr", 0.9557, 0.5693, 0.8444], ["O", 0.0624, 0.9817, 0.2205], ["O", 0.2717, 0.1085, 0.8974], ["Sr", 0.2885, 0.3226, 0.2117], ["O", 0.1185, 0.4031, 0.5068], ["O", 0.0525, 0.6767, 0.0198], ["Sr", 0.0349, 0.3642, 0.3391], ["Sr", 0.1722, 0.1123, 0.3071], ["Sr", 0.7909, 0.5628, 0.4436], ["O", 0.7342, 0.0949, 0.8032], ["Sr", 0.1932, 0.223, 0.5612], ["Sr", 0.6139, 0.9783, 0.8771], ["Sr", 0.1249, 0.0946, 0.0498], ["O", 0.0717, 0.2761, 0.7079], ["O", 0.987, 0.0286, 0.6307], ["O", 0.1115, 0.2492, 0.1788], ["Sr", 0.151, 0.8382, 0.1043], ["O", 0.0883, 0.9492, 0.9283], ["O", 0.1117, 0.6559, 0.7526], ["Mg", 0.4746, 0.2707, 0.4051], ["Sr", 0.9299, 0.3495, 0.5789], ["Sr", 0.8112, 0.9617, 0.6588], ["Sr", 0.6704, 0.9365, 0.4006], ["O", 0.4537, 0.6922, 0.2688], ["O", 0.6169, 0.4936, 0.1164], ["O", 0.2456, 0.0552, 0.6637], ["Sr", 0.5144, 0.6081, 0.4516], ["O", 0.6527, 0.8443, 0.7218], ["O", 0.3833, 0.7665, 0.7997], ["O", 0.188, 0.7613, 0.2724], ["O", 0.7903, 0.8079, 0.5108], ["O", 0.3254, 0.2225, 0.3832], ["Sr", 0.4679, 0.8739, 0.6777], ["Mg", 0.5259, 0.4357, 0.2852], ["Mg", 0.5813, 0.6273, 0.1957], ["Sr", 0.359, 0.8021, 0.3866], ["O", 0.6555, 0.6175, 0.5766], ["O", 0.7952, 0.8774, 0.9384], ["O", 0.528, 0.8379, 0.503], ["O", 0.7459, 0.3155, 0.6387], ["O", 0.5161, 0.9879, 0.2862], ["O", 0.6401, 0.5418, 0.3232], ["Sr", 0.9868, 0.6088, 0.1827], ["Mg", 0.3472, 0.1139, 0.7633], ["O", 0.0331, 0.8325, 0.4486], ["Sr", 0.3013, 0.6137, 0.1899], ["Mg", 0.1169, 0.8861, 0.3351], ["Sr", 0.1192, 0.6478, 0.3987], ["Sr", 0.4721, 0.6662, 0.9464], ["Sr", 0.4445, 0.8671, 0.149], ["Sr", 0.7486, 0.4011, 0.2341], ["Sr", 0.5723, 0.1247, 0.1704], ["O", 0.1153, 0.4218, 0.8963], ["O", 0.4042, 0.4532, 0.1892]]}, "run_times": ["r²SCAN and HSE06 on the channel's crystal in our DFT code (8 atoms): 8 s on 16 vCPUs (Intel Xeon).", "melt and quench of the insulator on the channel with PET-MAD, 10 runs (280 atoms): 1,104 to 1,965 s each on 16 vCPUs (AMD EPYC).", "r²SCAN relaxation of the stack in our DFT code, 10 runs (376 atoms): 377 to 716 s each on 16 vCPUs (Intel Xeon).", "melt, quench and vibrations of the glass with PET-MAD, on its energy's gradient, 6 runs (110 atoms): 3,801 to 3,908 s each on 4 vCPUs (AMD EPYC).", "r²SCAN relaxation of the glass in our DFT code, 6 runs (110 atoms): 100 to 618 s each on 16 vCPUs (AMD EPYC, Intel Xeon).", "levels of the glass in our DFT code, once with HSE06 and twice with dielectric-dependent PBE0, 6 runs (110 atoms): 324 to 875 s each on 16 vCPUs (AMD EPYC, Intel Xeon)."]}